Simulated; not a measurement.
{"series": "On SnF₄(001), one Sn atom takes one Cl after another", "what_changes": "their number", "about": "These values are gathered from the members' own records, and the series may have further members that aren't given here. A pair of members is compared in the methods that have both. The methods disagree on it if two put it in opposite orders, each by more than any stated margin, and it's otherwise too close to tell if one is within that margin. Signs are counted likewise. A percentage is null where the mean size is within the margin. Agreement between methods doesn't show that they're right.", "quantities": [{"quantity": "the energy to take up the last ligand from its acid, in eV", "methods_and_checks": ["A model of a step in thermal atomic layer etching. Materials and reagents are varied systematically, so this pair needn't be a known or workable etch. Each value is the energy of its equation's right side less the left, so a large positive one is a very unfavourable step. What isn't in square brackets is a gas. Each gas is the one written molecule, though some would condense or form dimers, as those of Al and Ga do strongly. Plane-wave PAW DFT, with no zero-point terms. Learned potentials proposed the structures, r²SCAN+rVV10 converged them, and any other method is a single point on those. RPBE has no dispersion term, so can put a state that dispersion binds, as it does a large adsorbed molecule, far too high. This sort missed our check against the temperatures at which chlorosilanes and TiCl₄ begin to etch fluoride powders, which tests only an order. Over 17 cases, the energy of an atom's whole removal from one flat face in r²SCAN+rVV10 put 28 of 38 like pairs (74%) in the measured order, where the mark was 75% and chance gives 50%. Those cases rest on seven slabs, and no other ligand or sort of surface was tested. With two or more ligands on the atom, one search alone can miss a far lower form. "], "members": [{"member": "1", "note": "[surface] + HCl → [Sn with 1 Cl] + HF.", "r²SCAN+rVV10": -0.29, "HSE06-D3(BJ)": -0.43, "rev-vdW-DF2": -0.33, "RPBE": -0.2, "ωB97M-V": -0.36}, {"member": "2", "note": "[Sn with 1 Cl] + HCl → [Sn with 2 Cl] + HF. With 2 Cl, 1 Cl lies under the surface, and no way there was calculated. So that state's energy isn't that of binding on top. By a learned potential, the surface with 2 Cl on its Sn atom and 2 F fewer is metastable by about 0.6 eV.", "r²SCAN+rVV10": 0.5, "HSE06-D3(BJ)": 0.26, "rev-vdW-DF2": 0.32, "RPBE": 0.4, "ωB97M-V": 0.39}, {"member": "3", "note": "[Sn with 2 Cl] + HCl → [Sn with 3 Cl] + HF. With 2 Cl, 1 Cl lies under the surface, and no way there was calculated. So that state's energy isn't that of binding on top. With 3 Cl, 1 Cl lies under the surface, and no way there was calculated. So that state's energy isn't that of binding on top. By a learned potential, the surface with 3 Cl on its Sn atom and 3 F fewer is metastable by about 0.8 eV.", "r²SCAN+rVV10": 0.46, "HSE06-D3(BJ)": 0.31, "rev-vdW-DF2": 0.35, "RPBE": 0.45, "ωB97M-V": 0.48}, {"member": "4", "note": "[Sn with 3 Cl] + HCl → [Sn with 4 Cl] + HF. With 3 Cl, 1 Cl lies under the surface, and no way there was calculated. So that state's energy isn't that of binding on top. With 4 Cl, 1 Cl lies under the surface, and no way there was calculated. So that state's energy isn't that of binding on top. By a learned potential, the surface with 3 Cl on its Sn atom and 3 F fewer is metastable by about 0.8 eV.", "r²SCAN+rVV10": 0.37, "HSE06-D3(BJ)": 0.2, "rev-vdW-DF2": 0.16, "RPBE": 0.12, "ωB97M-V": 0.39}], "agreement": {"margin": 0.03, "all methods but RPBE": {"on_each_member's_sign": {"agree": 4, "disagree": 0}, "on_each_pair's_order": {"agree": 4, "disagree": 1, "too_close_to_tell": 1}}, "all methods": {"on_each_member's_sign": {"agree": 4, "disagree": 0}, "on_each_pair's_order": {"agree": 4, "disagree": 1, "too_close_to_tell": 1}}, "HSE06-D3(BJ) against r²SCAN+rVV10": {"on_each_member's_sign": {"agree": 4, "disagree": 0}, "on_each_pair's_order": {"agree": 5, "disagree": 1}, "mean_difference": -0.175, "mean_absolute_difference_as_percent_of_the_mean_size": 43.2, "mean_absolute_difference_in_changes_between_members_as_percent_of_their_mean_size": 13.0}, "rev-vdW-DF2 against r²SCAN+rVV10": {"on_each_member's_sign": {"agree": 4, "disagree": 0}, "on_each_pair's_order": {"agree": 5, "disagree": 0, "too_close_to_tell": 1}, "mean_difference": -0.135, "mean_absolute_difference_as_percent_of_the_mean_size": 33.3, "mean_absolute_difference_in_changes_between_members_as_percent_of_their_mean_size": 23.6}, "ωB97M-V against r²SCAN+rVV10": {"on_each_member's_sign": {"agree": 4, "disagree": 0}, "on_each_pair's_order": {"agree": 4, "disagree": 1, "too_close_to_tell": 1}, "mean_difference": -0.035, "mean_absolute_difference_as_percent_of_the_mean_size": 13.6, "mean_absolute_difference_in_changes_between_members_as_percent_of_their_mean_size": 19.5}, "RPBE against r²SCAN+rVV10": {"on_each_member's_sign": {"agree": 4, "disagree": 0}, "on_each_pair's_order": {"agree": 5, "disagree": 1}, "mean_difference": -0.0675, "mean_absolute_difference_as_percent_of_the_mean_size": 27.8, "mean_absolute_difference_in_changes_between_members_as_percent_of_their_mean_size": 45.1}}}, {"quantity": "the energy for the atom to leave with its ligands, in eV", "methods_and_checks": ["A model of a step in thermal atomic layer etching. Materials and reagents are varied systematically, so this pair needn't be a known or workable etch. Each value is the energy of its equation's right side less the left, so a large positive one is a very unfavourable step. What isn't in square brackets is a gas. Each gas is the one written molecule, though some would condense or form dimers, as those of Al and Ga do strongly. Plane-wave PAW DFT, with no zero-point terms. Learned potentials proposed the structures, r²SCAN+rVV10 converged them, and any other method is a single point on those. RPBE has no dispersion term, so can put a state that dispersion binds, as it does a large adsorbed molecule, far too high. This sort missed our check against the temperatures at which chlorosilanes and TiCl₄ begin to etch fluoride powders, which tests only an order. Over 17 cases, the energy of an atom's whole removal from one flat face in r²SCAN+rVV10 put 28 of 38 like pairs (74%) in the measured order, where the mark was 75% and chance gives 50%. Those cases rest on seven slabs, and no other ligand or sort of surface was tested. With two or more ligands on the atom, one search alone can miss a far lower form. "], "members": [{"member": "1", "note": "[Sn with 1 Cl] → [vacancy] + SnF₃Cl.", "r²SCAN+rVV10": 4.44, "HSE06-D3(BJ)": 3.97, "rev-vdW-DF2": 3.19, "RPBE": 1.27, "ωB97M-V": 4.22}, {"member": "2", "note": "[Sn with 2 Cl] → [vacancy] + SnF₂Cl₂. With 2 Cl, 1 Cl lies under the surface, and no way there was calculated. So that state's energy isn't that of binding on top. By a learned potential, the surface with 2 Cl on its Sn atom and 2 F fewer is metastable by about 0.6 eV.", "r²SCAN+rVV10": 3.57, "HSE06-D3(BJ)": 3.25, "rev-vdW-DF2": 2.49, "RPBE": 0.52, "ωB97M-V": 3.42}, {"member": "3", "note": "[Sn with 3 Cl] → [vacancy] + SnFCl₃. With 3 Cl, 1 Cl lies under the surface, and no way there was calculated. So that state's energy isn't that of binding on top. By a learned potential, the surface with 3 Cl on its Sn atom and 3 F fewer is metastable by about 0.8 eV.", "r²SCAN+rVV10": 2.77, "HSE06-D3(BJ)": 2.5, "rev-vdW-DF2": 1.79, "RPBE": -0.26, "ωB97M-V": 2.57}, {"member": "4", "note": "[Sn with 4 Cl] → [vacancy] + SnCl₄. With 4 Cl, 1 Cl lies under the surface, and no way there was calculated. So that state's energy isn't that of binding on top. By a learned potential, the surface with 4 Cl on its Sn atom and 4 F fewer is metastable by about 0.3 eV.", "r²SCAN+rVV10": 2.08, "HSE06-D3(BJ)": 1.87, "rev-vdW-DF2": 1.3, "RPBE": -0.67, "ωB97M-V": 1.82}], "agreement": {"margin": 0.03, "all methods but RPBE": {"on_each_member's_sign": {"agree": 4, "disagree": 0}, "on_each_pair's_order": {"agree": 6, "disagree": 0}}, "all methods": {"on_each_member's_sign": {"agree": 2, "disagree": 2}, "on_each_pair's_order": {"agree": 6, "disagree": 0}}, "HSE06-D3(BJ) against r²SCAN+rVV10": {"on_each_member's_sign": {"agree": 4, "disagree": 0}, "on_each_pair's_order": {"agree": 6, "disagree": 0}, "mean_difference": -0.318, "mean_absolute_difference_as_percent_of_the_mean_size": 9.9, "mean_absolute_difference_in_changes_between_members_as_percent_of_their_mean_size": 10.5}, "rev-vdW-DF2 against r²SCAN+rVV10": {"on_each_member's_sign": {"agree": 4, "disagree": 0}, "on_each_pair's_order": {"agree": 6, "disagree": 0}, "mean_difference": -1.02, "mean_absolute_difference_as_percent_of_the_mean_size": 31.8, "mean_absolute_difference_in_changes_between_members_as_percent_of_their_mean_size": 19.2}, "ωB97M-V against r²SCAN+rVV10": {"on_each_member's_sign": {"agree": 4, "disagree": 0}, "on_each_pair's_order": {"agree": 6, "disagree": 0}, "mean_difference": -0.208, "mean_absolute_difference_as_percent_of_the_mean_size": 6.5, "mean_absolute_difference_in_changes_between_members_as_percent_of_their_mean_size": 4.4}, "RPBE against r²SCAN+rVV10": {"on_each_member's_sign": {"agree": 2, "disagree": 2}, "on_each_pair's_order": {"agree": 6, "disagree": 0}, "mean_difference": -3.0, "mean_absolute_difference_as_percent_of_the_mean_size": 93.3, "mean_absolute_difference_in_changes_between_members_as_percent_of_their_mean_size": 16.2}}}, {"quantity": "the energy of the whole removal from this site, in eV", "methods_and_checks": ["A model of a step in thermal atomic layer etching. Materials and reagents are varied systematically, so this pair needn't be a known or workable etch. Each value is the energy of its equation's right side less the left, so a large positive one is a very unfavourable step. What isn't in square brackets is a gas. Each gas is the one written molecule, though some would condense or form dimers, as those of Al and Ga do strongly. Plane-wave PAW DFT, with no zero-point terms. Learned potentials proposed the structures, r²SCAN+rVV10 converged them, and any other method is a single point on those. RPBE has no dispersion term, so can put a state that dispersion binds, as it does a large adsorbed molecule, far too high. This sort missed our check against the temperatures at which chlorosilanes and TiCl₄ begin to etch fluoride powders, which tests only an order. Over 17 cases, the energy of an atom's whole removal from one flat face in r²SCAN+rVV10 put 28 of 38 like pairs (74%) in the measured order, where the mark was 75% and chance gives 50%. Those cases rest on seven slabs, and no other ligand or sort of surface was tested. With two or more ligands on the atom, one search alone can miss a far lower form. "], "members": [{"member": "1", "note": "[surface] + HCl → [vacancy] + SnF₃Cl + HF.", "r²SCAN+rVV10": 4.15, "HSE06-D3(BJ)": 3.55, "rev-vdW-DF2": 2.86, "RPBE": 1.08, "ωB97M-V": 3.85}, {"member": "2", "note": "[surface] + 2 HCl → [vacancy] + SnF₂Cl₂ + 2 HF.", "r²SCAN+rVV10": 3.77, "HSE06-D3(BJ)": 3.08, "rev-vdW-DF2": 2.48, "RPBE": 0.73, "ωB97M-V": 3.45}, {"member": "3", "note": "[surface] + 3 HCl → [vacancy] + SnFCl₃ + 3 HF.", "r²SCAN+rVV10": 3.42, "HSE06-D3(BJ)": 2.64, "rev-vdW-DF2": 2.13, "RPBE": 0.4, "ωB97M-V": 3.08}, {"member": "4", "note": "[surface] + 4 HCl → [vacancy] + SnCl₄ + 4 HF.", "r²SCAN+rVV10": 3.1, "HSE06-D3(BJ)": 2.21, "rev-vdW-DF2": 1.8, "RPBE": 0.1, "ωB97M-V": 2.72}], "agreement": {"margin": 0.03, "all methods but RPBE": {"on_each_member's_sign": {"agree": 4, "disagree": 0}, "on_each_pair's_order": {"agree": 6, "disagree": 0}}, "all methods": {"on_each_member's_sign": {"agree": 4, "disagree": 0}, "on_each_pair's_order": {"agree": 6, "disagree": 0}}, "HSE06-D3(BJ) against r²SCAN+rVV10": {"on_each_member's_sign": {"agree": 4, "disagree": 0}, "on_each_pair's_order": {"agree": 6, "disagree": 0}, "mean_difference": -0.74, "mean_absolute_difference_as_percent_of_the_mean_size": 20.5, "mean_absolute_difference_in_changes_between_members_as_percent_of_their_mean_size": 27.4}, "rev-vdW-DF2 against r²SCAN+rVV10": {"on_each_member's_sign": {"agree": 4, "disagree": 0}, "on_each_pair's_order": {"agree": 6, "disagree": 0}, "mean_difference": -1.29, "mean_absolute_difference_as_percent_of_the_mean_size": 35.8, "mean_absolute_difference_in_changes_between_members_as_percent_of_their_mean_size": 0.9}, "ωB97M-V against r²SCAN+rVV10": {"on_each_member's_sign": {"agree": 4, "disagree": 0}, "on_each_pair's_order": {"agree": 6, "disagree": 0}, "mean_difference": -0.335, "mean_absolute_difference_as_percent_of_the_mean_size": 9.3, "mean_absolute_difference_in_changes_between_members_as_percent_of_their_mean_size": 7.4}, "RPBE against r²SCAN+rVV10": {"on_each_member's_sign": {"agree": 4, "disagree": 0}, "on_each_pair's_order": {"agree": 6, "disagree": 0}, "mean_difference": -3.03, "mean_absolute_difference_as_percent_of_the_mean_size": 84.0, "mean_absolute_difference_in_changes_between_members_as_percent_of_their_mean_size": 6.6}}}, {"quantity": "the energy of the whole removal from the bulk crystal, in eV", "methods_and_checks": ["A model of a step in thermal atomic layer etching. Materials and reagents are varied systematically, so this pair needn't be a known or workable etch. Each value is the energy of its equation's right side less the left, so a large positive one is a very unfavourable step. What isn't in square brackets is a gas. Each gas is the one written molecule, though some would condense or form dimers, as those of Al and Ga do strongly. Plane-wave PAW DFT, with no zero-point terms. Learned potentials proposed the structures, r²SCAN+rVV10 converged them, and any other method is a single point on those. RPBE has no dispersion term, so can put a state that dispersion binds, as it does a large adsorbed molecule, far too high. This sort missed our check against the temperatures at which chlorosilanes and TiCl₄ begin to etch fluoride powders, which tests only an order. Over 17 cases, the energy of an atom's whole removal from one flat face in r²SCAN+rVV10 put 28 of 38 like pairs (74%) in the measured order, where the mark was 75% and chance gives 50%. Those cases rest on seven slabs, and no other ligand or sort of surface was tested. With two or more ligands on the atom, one search alone can miss a far lower form. "], "members": [{"member": "1", "note": "[Sn's share of the crystal] + HCl → SnF₃Cl + HF.", "r²SCAN+rVV10": 1.72, "HSE06-D3(BJ)": 1.25, "rev-vdW-DF2": 1.05, "RPBE": -0.1, "ωB97M-V": 1.52}, {"member": "2", "note": "[Sn's share of the crystal] + 2 HCl → SnF₂Cl₂ + 2 HF.", "r²SCAN+rVV10": 1.34, "HSE06-D3(BJ)": 0.78, "rev-vdW-DF2": 0.67, "RPBE": -0.45, "ωB97M-V": 1.12}, {"member": "3", "note": "[Sn's share of the crystal] + 3 HCl → SnFCl₃ + 3 HF.", "r²SCAN+rVV10": 0.99, "HSE06-D3(BJ)": 0.34, "rev-vdW-DF2": 0.32, "RPBE": -0.77, "ωB97M-V": 0.74}, {"member": "4", "note": "[Sn's share of the crystal] + 4 HCl → SnCl₄ + 4 HF.", "r²SCAN+rVV10": 0.67, "HSE06-D3(BJ)": -0.09, "rev-vdW-DF2": -0.01, "RPBE": -1.07, "ωB97M-V": 0.39}], "agreement": {"margin": 0.03, "all methods but RPBE": {"on_each_member's_sign": {"agree": 3, "disagree": 1}, "on_each_pair's_order": {"agree": 6, "disagree": 0}}, "all methods": {"on_each_member's_sign": {"agree": 0, "disagree": 4}, "on_each_pair's_order": {"agree": 6, "disagree": 0}}, "HSE06-D3(BJ) against r²SCAN+rVV10": {"on_each_member's_sign": {"agree": 3, "disagree": 1}, "on_each_pair's_order": {"agree": 6, "disagree": 0}, "mean_difference": -0.61, "mean_absolute_difference_as_percent_of_the_mean_size": 51.7, "mean_absolute_difference_in_changes_between_members_as_percent_of_their_mean_size": 27.4}, "rev-vdW-DF2 against r²SCAN+rVV10": {"on_each_member's_sign": {"agree": 3, "disagree": 0, "too_close_to_tell": 1}, "on_each_pair's_order": {"agree": 6, "disagree": 0}, "mean_difference": -0.672, "mean_absolute_difference_as_percent_of_the_mean_size": 57.0, "mean_absolute_difference_in_changes_between_members_as_percent_of_their_mean_size": 0.9}, "ωB97M-V against r²SCAN+rVV10": {"on_each_member's_sign": {"agree": 4, "disagree": 0}, "on_each_pair's_order": {"agree": 6, "disagree": 0}, "mean_difference": -0.237, "mean_absolute_difference_as_percent_of_the_mean_size": 20.1, "mean_absolute_difference_in_changes_between_members_as_percent_of_their_mean_size": 7.7}, "RPBE against r²SCAN+rVV10": {"on_each_member's_sign": {"agree": 0, "disagree": 4}, "on_each_pair's_order": {"agree": 6, "disagree": 0}, "mean_difference": -1.78, "mean_absolute_difference_as_percent_of_the_mean_size": 150.6, "mean_absolute_difference_in_changes_between_members_as_percent_of_their_mean_size": 7.7}}}, {"quantity": "the energy to take up the last ligand from another reagent, in eV", "methods_and_checks": ["A model of a step in thermal atomic layer etching. Materials and reagents are varied systematically, so this pair needn't be a known or workable etch. Each value is the energy of its equation's right side less the left, so a large positive one is a very unfavourable step. What isn't in square brackets is a gas. Each gas is the one written molecule, though some would condense or form dimers, as those of Al and Ga do strongly. Plane-wave PAW DFT, with no zero-point terms. Learned potentials proposed the structures, r²SCAN+rVV10 converged them, and any other method is a single point on those. RPBE has no dispersion term, so can put a state that dispersion binds, as it does a large adsorbed molecule, far too high. This sort missed our check against the temperatures at which chlorosilanes and TiCl₄ begin to etch fluoride powders, which tests only an order. Over 17 cases, the energy of an atom's whole removal from one flat face in r²SCAN+rVV10 put 28 of 38 like pairs (74%) in the measured order, where the mark was 75% and chance gives 50%. Those cases rest on seven slabs, and no other ligand or sort of surface was tested. With two or more ligands on the atom, one search alone can miss a far lower form. "], "members": [{"member": "1", "note": "[surface] + SiCl₄ → [Sn with 1 Cl] + SiFCl₃.", "r²SCAN+rVV10": -0.84, "HSE06-D3(BJ)": -0.86, "rev-vdW-DF2": -0.81, "RPBE": -0.66, "ωB97M-V": -0.88}, {"member": "2", "note": "[Sn with 1 Cl] + SiCl₄ → [Sn with 2 Cl] + SiFCl₃. With 2 Cl, 1 Cl lies under the surface, and no way there was calculated. So that state's energy isn't that of binding on top. By a learned potential, the surface with 2 Cl on its Sn atom and 2 F fewer is metastable by about 0.6 eV.", "r²SCAN+rVV10": -0.05, "HSE06-D3(BJ)": -0.18, "rev-vdW-DF2": -0.16, "RPBE": -0.06, "ωB97M-V": -0.13}, {"member": "3", "note": "[Sn with 2 Cl] + SiCl₄ → [Sn with 3 Cl] + SiFCl₃. With 2 Cl, 1 Cl lies under the surface, and no way there was calculated. So that state's energy isn't that of binding on top. With 3 Cl, 1 Cl lies under the surface, and no way there was calculated. So that state's energy isn't that of binding on top. By a learned potential, the surface with 3 Cl on its Sn atom and 3 F fewer is metastable by about 0.8 eV.", "r²SCAN+rVV10": -0.09, "HSE06-D3(BJ)": -0.12, "rev-vdW-DF2": -0.13, "RPBE": -0.01, "ωB97M-V": -0.04}, {"member": "4", "note": "[Sn with 3 Cl] + SiCl₄ → [Sn with 4 Cl] + SiFCl₃. With 3 Cl, 1 Cl lies under the surface, and no way there was calculated. So that state's energy isn't that of binding on top. With 4 Cl, 1 Cl lies under the surface, and no way there was calculated. So that state's energy isn't that of binding on top. By a learned potential, the surface with 3 Cl on its Sn atom and 3 F fewer is metastable by about 0.8 eV.", "r²SCAN+rVV10": -0.18, "HSE06-D3(BJ)": -0.24, "rev-vdW-DF2": -0.32, "RPBE": -0.35, "ωB97M-V": -0.13}], "agreement": {"margin": 0.03, "all methods but RPBE": {"on_each_member's_sign": {"agree": 4, "disagree": 0}, "on_each_pair's_order": {"agree": 4, "disagree": 1, "too_close_to_tell": 1}}, "all methods": {"on_each_member's_sign": {"agree": 3, "disagree": 0, "too_close_to_tell": 1}, "on_each_pair's_order": {"agree": 4, "disagree": 1, "too_close_to_tell": 1}}, "HSE06-D3(BJ) against r²SCAN+rVV10": {"on_each_member's_sign": {"agree": 4, "disagree": 0}, "on_each_pair's_order": {"agree": 5, "disagree": 1}, "mean_difference": -0.06, "mean_absolute_difference_as_percent_of_the_mean_size": 20.7, "mean_absolute_difference_in_changes_between_members_as_percent_of_their_mean_size": 14.6}, "rev-vdW-DF2 against r²SCAN+rVV10": {"on_each_member's_sign": {"agree": 4, "disagree": 0}, "on_each_pair's_order": {"agree": 5, "disagree": 0, "too_close_to_tell": 1}, "mean_difference": -0.065, "mean_absolute_difference_as_percent_of_the_mean_size": 27.6, "mean_absolute_difference_in_changes_between_members_as_percent_of_their_mean_size": 23.6}, "ωB97M-V against r²SCAN+rVV10": {"on_each_member's_sign": {"agree": 4, "disagree": 0}, "on_each_pair's_order": {"agree": 4, "disagree": 1, "too_close_to_tell": 1}, "mean_difference": -0.005, "mean_absolute_difference_as_percent_of_the_mean_size": 19.0, "mean_absolute_difference_in_changes_between_members_as_percent_of_their_mean_size": 19.5}, "RPBE against r²SCAN+rVV10": {"on_each_member's_sign": {"agree": 3, "disagree": 0, "too_close_to_tell": 1}, "on_each_pair's_order": {"agree": 5, "disagree": 1}, "mean_difference": 0.02, "mean_absolute_difference_as_percent_of_the_mean_size": 37.9, "mean_absolute_difference_in_changes_between_members_as_percent_of_their_mean_size": 46.3}}}, {"quantity": "the energy of the whole removal from this site by that reagent, in eV", "methods_and_checks": ["A model of a step in thermal atomic layer etching. Materials and reagents are varied systematically, so this pair needn't be a known or workable etch. Each value is the energy of its equation's right side less the left, so a large positive one is a very unfavourable step. What isn't in square brackets is a gas. Each gas is the one written molecule, though some would condense or form dimers, as those of Al and Ga do strongly. Plane-wave PAW DFT, with no zero-point terms. Learned potentials proposed the structures, r²SCAN+rVV10 converged them, and any other method is a single point on those. RPBE has no dispersion term, so can put a state that dispersion binds, as it does a large adsorbed molecule, far too high. This sort missed our check against the temperatures at which chlorosilanes and TiCl₄ begin to etch fluoride powders, which tests only an order. Over 17 cases, the energy of an atom's whole removal from one flat face in r²SCAN+rVV10 put 28 of 38 like pairs (74%) in the measured order, where the mark was 75% and chance gives 50%. Those cases rest on seven slabs, and no other ligand or sort of surface was tested. With two or more ligands on the atom, one search alone can miss a far lower form. "], "members": [{"member": "1", "note": "[surface] + SiCl₄ → [vacancy] + SnF₃Cl + SiFCl₃.", "r²SCAN+rVV10": 3.6, "HSE06-D3(BJ)": 3.11, "rev-vdW-DF2": 2.38, "RPBE": 0.62, "ωB97M-V": 3.33}, {"member": "2", "note": "[surface] + 2 SiCl₄ → [vacancy] + SnF₂Cl₂ + 2 SiFCl₃.", "r²SCAN+rVV10": 2.68, "HSE06-D3(BJ)": 2.21, "rev-vdW-DF2": 1.53, "RPBE": -0.2, "ωB97M-V": 2.41}, {"member": "3", "note": "[surface] + 3 SiCl₄ → [vacancy] + SnFCl₃ + 3 SiFCl₃.", "r²SCAN+rVV10": 1.8, "HSE06-D3(BJ)": 1.34, "rev-vdW-DF2": 0.69, "RPBE": -0.98, "ωB97M-V": 1.51}, {"member": "4", "note": "[surface] + 4 SiCl₄ → [vacancy] + SnCl₄ + 4 SiFCl₃.", "r²SCAN+rVV10": 0.93, "HSE06-D3(BJ)": 0.47, "rev-vdW-DF2": -0.12, "RPBE": -1.74, "ωB97M-V": 0.63}], "agreement": {"margin": 0.03, "all methods but RPBE": {"on_each_member's_sign": {"agree": 3, "disagree": 1}, "on_each_pair's_order": {"agree": 6, "disagree": 0}}, "all methods": {"on_each_member's_sign": {"agree": 1, "disagree": 3}, "on_each_pair's_order": {"agree": 6, "disagree": 0}}, "HSE06-D3(BJ) against r²SCAN+rVV10": {"on_each_member's_sign": {"agree": 4, "disagree": 0}, "on_each_pair's_order": {"agree": 6, "disagree": 0}, "mean_difference": -0.47, "mean_absolute_difference_as_percent_of_the_mean_size": 20.9, "mean_absolute_difference_in_changes_between_members_as_percent_of_their_mean_size": 1.1}, "rev-vdW-DF2 against r²SCAN+rVV10": {"on_each_member's_sign": {"agree": 3, "disagree": 1}, "on_each_pair's_order": {"agree": 6, "disagree": 0}, "mean_difference": -1.13, "mean_absolute_difference_as_percent_of_the_mean_size": 50.3, "mean_absolute_difference_in_changes_between_members_as_percent_of_their_mean_size": 6.2}, "ωB97M-V against r²SCAN+rVV10": {"on_each_member's_sign": {"agree": 4, "disagree": 0}, "on_each_pair's_order": {"agree": 6, "disagree": 0}, "mean_difference": -0.283, "mean_absolute_difference_as_percent_of_the_mean_size": 12.5, "mean_absolute_difference_in_changes_between_members_as_percent_of_their_mean_size": 1.2}, "RPBE against r²SCAN+rVV10": {"on_each_member's_sign": {"agree": 1, "disagree": 3}, "on_each_pair's_order": {"agree": 6, "disagree": 0}, "mean_difference": -2.83, "mean_absolute_difference_as_percent_of_the_mean_size": 125.5, "mean_absolute_difference_in_changes_between_members_as_percent_of_their_mean_size": 11.6}}}]}